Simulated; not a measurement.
{"formula": "Hf2Ni2GaSb", "space_group": "I-42d", "property": "Bader charges", "method": {"name": "r²SCAN, with Bader's analysis of the density", "program": "our DFT code", "known_error": "In our tests on over 100 crystals, our DFT code's and VASP's mean charges of an element differed by 0.01 e in the median, and by about 0.3 e at most, in perchlorates, where our DFT code's match a calculation with all the electrons."}, "notes": ["A Bader charge is not an oxidation state: in a salt it's usually smaller, and in an alloy it also counts how the atoms share the space.", "Our own script averages the atoms' charges, and gives any maximum of the density on a bond between two like atoms of a non-metal or metalloid to those atoms.", "The values leave out spin–orbit coupling.", "The remaining notes are on the crystal's structure and ground state.", "In an intermetallic compound, boride, carbide or silicide of a transition metal, the gap in r²SCAN can be too wide as well as too narrow."], "values": {"mean_charges_e": {"Hf": 1.62, "Ni": -1.15, "Ga": -0.35, "Sb": -0.58}, "mean_basin_volumes_Å3": {"Hf": 14.6, "Ni": 16.6, "Ga": 18.7, "Sb": 24.7}}, "structure": {"cell": {"a": 5.967, "c": 11.905}, "sites": [["Hf", "8c", 0, 0, 0.2423], ["Ni", "8d", 0.2506, 0.25, 0.125], ["Ga", "4a", 0, 0, 0], ["Sb", "4b", 0, 0, 0.5]], "relaxed_in": "r²SCAN", "starting_structure": "a calculated one from the Open Quantum Materials Database"}, "ground_state": {"method": "r²SCAN", "program": "our DFT code", "energy_above_hull_meV_per_atom": 0, "magnetic_order": "none"}, "run_times": {"this_property": ["Our DFT code, r²SCAN single point with Bader charges (12 atoms, 200 k-points): 47 s on 4 vCPUs (AMD EPYC)."]}}